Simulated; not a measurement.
{"formula": "BaDy2MnO5", "space_group": "Pnma", "property": "phonon spectrum", "method": {"name": "harmonic phonons by finite displacements in r²SCAN+U", "program": "Our DFT code for the forces and phonopy 4.13 for the interpolation, with our own scripts for the force constants and sums", "known_error": "In our tests of r²SCAN on magnetic insulators, mostly with a U, the highest optical frequency at Γ, without any longitudinal shift, was typically 1% from the measured one and at worst 35% (17 crystals), and the entropy, which lacks the spins' part, up to 22% too low (4)."}, "notes": ["The force constants are from frozen waves at 8 distinct wavevectors, on a superlattice that is at least 11 Å across.", "The LO–TO splitting is from Born charges and ε∞ found by perturbation theory in our DFT code with PBEsol+U, on the crystal as relaxed in PBEsol+U, with a U of 3.9 eV on Mn, so the longitudinal modes and the highest frequency are less sure than the rest.", "The optical frequencies at Γ are without the shift of the longitudinal modes.", "The sums over the modes are given whether or not the crystal survives to each temperature, and leave out anharmonicity, thermal expansion and the spins' part.", "The sums also lack the part of the 4f electrons that are held in the core.", "An instability between the calculated wavevectors could be missed, as could a weak one to a uniform strain.", "The Debye temperature is that of a Debye spectrum with the same mean frequency, and can lie far from the usual one, which rests on the sound waves.", "The dispersion's lines are in the reciprocal axes of the conventional cell, and run from Γ up to the wave that doubles the primitive cell. A point with * is interpolated, which is least sure for the lowest branches, and can make a real mode imaginary. At ζ = 0 the longitudinal modes have their shift for that direction. Only the lowest and the highest modes are listed, and … stands for the rest.", "Wavevectors q are in the reciprocal axes of the conventional cell.", "Our tests of these vibrations against measurement had no crystal with a partly filled 4f shell in the core.", "The remaining notes are on the crystal's structure and ground state.", "Dy is calculated as trivalent, with its 4f electrons held in the core, so their moment and levels are left out. Its PAW file is pslibrary's, regenerated with an added f projector that was set by agreement with VASP.", "In our tests on oxides of divalent Mn or Ni, the gap in r²SCAN with a U was mostly too narrow, by up to 1.8 eV.", "r²SCAN+U can choose the wrong magnetic order, or give one to a crystal that really has none."], "values": {"has_imaginary_modes": false, "highest_frequency_cm-1": 618, "optical_frequencies_at_gamma_cm-1": [56, 58, 66, 68, 71, 81, 83, 86, 87, 89, 92, 93, 97, 100, 103, 104, 109, 110, 111, 114, 114, 118, 124, 132, 133, 133, 135, 139, 141, 147, 151, 152, 156, 161, 167, 177, 179, 186, 190, 190, 193, 195, 200, 200, 216, 223, 224, 228, 248, 250, 255, 255, 257, 259, 260, 262, 262, 262, 266, 272, 278, 294, 296, 297, 302, 302, 304, 324, 331, 340, 345, 346, 347, 350, 359, 365, 371, 371, 375, 377, 385, 394, 395, 400, 436, 439, 445, 460, 462, 463, 469, 485, 485, 490, 501, 516, 532, 534, 549, 568, 576, 593, 595, 606, 606], "highest_longitudinal_frequency_at_gamma_cm-1": 608, "frequencies_at_zone_boundary_cm-1": {"q = (1/2, 0, 0)": [32, 32, 40, 40, 69, 69, 73, 73, 81, 81, 87, 87, 89, 89, 93, 93, 97, 97, 100, 100, 109, 109, 116, 116, 119, 119, 124, 124, 138, 138, 141, 141, 150, 150, 159, 159, 170, 170, 177, 177, 190, 190, 193, 193, 199, 199, 209, 209, 228, 228, 236, 236, 248, 248, 255, 255, 256, 256, 260, 260, 270, 270, 290, 290, 296, 296, 298, 298, 305, 305, 320, 320, 346, 346, 357, 357, 362, 362, 372, 372, 378, 378, 381, 381, 398, 398, 436, 436, 449, 449, 463, 463, 478, 478, 481, 481, 507, 507, 533, 533, 552, 552, 573, 573, 601, 601, 602, 602], "q = (0, 0, 1/2)": [54, 54, 64, 64, 71, 71, 77, 77, 81, 81, 84, 84, 85, 85, 95, 95, 95, 95, 104, 104, 113, 113, 118, 118, 127, 127, 129, 129, 132, 132, 138, 138, 148, 148, 154, 154, 164, 164, 174, 174, 188, 188, 190, 190, 197, 197, 213, 213, 226, 226, 247, 247, 248, 248, 253, 253, 262, 262, 265, 265, 273, 273, 279, 279, 298, 298, 302, 302, 302, 302, 331, 331, 347, 347, 354, 354, 355, 355, 359, 359, 365, 365, 380, 380, 420, 420, 435, 435, 442, 442, 468, 468, 478, 478, 479, 479, 501, 501, 522, 522, 534, 534, 582, 582, 603, 603, 618, 618], "q = (1/2, 0, 1/2)": [58, 58, 65, 65, 67, 67, 68, 68, 77, 77, 87, 87, 91, 91, 91, 91, 94, 94, 111, 111, 121, 121, 123, 123, 123, 123, 125, 125, 133, 133, 135, 135, 144, 144, 148, 148, 171, 171, 172, 172, 189, 189, 189, 189, 195, 195, 212, 212, 225, 225, 248, 248, 250, 250, 251, 251, 264, 264, 264, 264, 274, 274, 275, 275, 300, 300, 301, 301, 307, 307, 328, 328, 344, 344, 352, 352, 353, 353, 364, 364, 369, 369, 370, 370, 429, 429, 437, 437, 438, 438, 468, 468, 478, 478, 478, 478, 502, 502, 518, 518, 538, 538, 580, 580, 604, 604, 617, 617], "q = (0, 1/2, 0)": [61, 61, 65, 65, 71, 71, 75, 75, 77, 77, 85, 85, 94, 94, 96, 96, 109, 109, 118, 118, 118, 118, 122, 122, 126, 126, 137, 137, 146, 146, 151, 151, 153, 153, 177, 177, 177, 177, 187, 187, 200, 200, 203, 203, 209, 209, 220, 220, 237, 237, 244, 244, 252, 252, 254, 254, 271, 271, 278, 278, 281, 281, 288, 288, 302, 302, 317, 317, 317, 317, 341, 341, 349, 349, 384, 384, 389, 389, 390, 390, 395, 395, 400, 400, 425, 425, 425, 425, 438, 438, 445, 445, 491, 491, 492, 492, 497, 497, 506, 506, 554, 554, 569, 569, 572, 572, 589, 589], "q = (1/2, 1/2, 0)": [64, 64, 64, 64, 76, 76, 76, 76, 83, 83, 83, 83, 91, 91, 91, 91, 110, 110, 110, 110, 121, 121, 121, 121, 132, 132, 132, 132, 146, 146, 146, 146, 172, 172, 172, 172, 179, 179, 179, 179, 202, 202, 202, 202, 215, 215, 215, 215, 240, 240, 240, 240, 251, 251, 251, 251, 275, 275, 275, 275, 288, 288, 288, 288, 306, 306, 306, 306, 331, 331, 331, 331, 370, 370, 370, 370, 390, 390, 390, 390, 398, 398, 398, 398, 425, 425, 425, 425, 439, 439, 439, 439, 493, 493, 493, 493, 498, 498, 498, 498, 567, 567, 567, 567, 577, 577, 577, 577], "q = (0, 1/2, 1/2)": [67, 67, 70, 70, 74, 74, 80, 80, 86, 86, 91, 91, 95, 95, 96, 96, 105, 105, 106, 106, 116, 116, 118, 118, 130, 130, 142, 142, 148, 148, 153, 153, 155, 155, 174, 174, 179, 179, 182, 182, 202, 202, 209, 209, 214, 214, 218, 218, 231, 231, 239, 239, 247, 247, 251, 251, 267, 267, 278, 278, 286, 286, 296, 296, 303, 303, 311, 311, 332, 332, 342, 342, 357, 357, 359, 359, 377, 377, 378, 378, 409, 409, 412, 412, 419, 419, 433, 433, 435, 435, 450, 450, 472, 472, 476, 476, 504, 504, 508, 508, 537, 537, 556, 556, 598, 598, 601, 601], "q = (1/2, 1/2, 1/2)": [68, 68, 68, 68, 77, 77, 77, 77, 88, 88, 88, 88, 95, 95, 95, 95, 108, 108, 108, 108, 118, 118, 118, 118, 130, 130, 130, 130, 152, 152, 152, 152, 170, 170, 170, 170, 179, 179, 179, 179, 204, 204, 204, 204, 218, 218, 218, 218, 232, 232, 232, 232, 250, 250, 250, 250, 270, 270, 270, 270, 290, 290, 290, 290, 314, 314, 314, 314, 339, 339, 339, 339, 354, 354, 354, 354, 379, 379, 379, 379, 414, 414, 414, 414, 421, 421, 421, 421, 440, 440, 440, 440, 474, 474, 474, 474, 505, 505, 505, 505, 549, 549, 549, 549, 599, 599, 599, 599]}, "dispersion_cm-1": {"(ζ, 0, 0)": {"ζ = 0": [0, 0, 0, 56, 58, 66, 68, 71, 81, 86, 87, 87, 89, 92, 93, 97, 100, "…", 576, 593, 595, 606, 608], "ζ = 1/4*": [16, 22, 37, 46, 54, 69, 71, 73, 82, 85, 86, 89, 91, 91, 93, "…", 576, 596, 597, 605, 606], "ζ = 1/2": [32, 32, 40, 40, 69, 69, 73, 73, 81, 81, 87, 87, 89, 89, 93, 93, 97, 97, 100, 100, 109, 109, 116, 116, 119, 119, 124, 124, 138, 138, "…", 533, 533, 552, 552, 573, 573, 601, 601, 602, 602]}, "(0, ζ, 0)": {"ζ = 0": [0, 0, 0, 56, 58, 66, 68, 71, 81, 83, 86, 89, 92, 93, 97, 97, 100, 103, "…", 576, 593, 595, 606, 606], "ζ = 1/4*": [35, 38, 60, 68, 68, 72, 76, 76, 80, 82, 84, 92, 93, 97, 99, "…", 573, 582, 583, 598, 602], "ζ = 1/2": [61, 61, 65, 65, 71, 71, 75, 75, 77, 77, 85, 85, 94, 94, 96, 96, 109, 109, 118, 118, 118, 118, 122, 122, 126, 126, 137, 137, 146, 146, "…", 506, 506, 554, 554, 569, 569, 572, 572, 589, 589]}, "(0, 0, ζ)": {"ζ = 0": [0, 0, 0, 56, 58, 66, 68, 71, 81, 83, 86, 87, 92, 93, 97, 100, 102, "…", 588, 593, 606, 606, 608], "ζ = 1/4*": [30, 37, 57, 61, 66, 68, 70, 73, 74, 81, 82, 87, 90, 93, 94, "…", 586, 597, 604, 611, 615], "ζ = 1/2": [54, 54, 64, 64, 71, 71, 77, 77, 81, 81, 84, 84, 85, 85, 95, 95, 95, 95, 103, 103, 113, 113, 117, 117, 127, 127, 129, 129, 132, 132, "…", 522, 522, 534, 534, 582, 582, 603, 603, 618, 618]}}, "density_of_states": {"bin_width_cm-1": 40, "percent_of_modes": [0, 8, 13, 11, 8, 7, 10, 7, 6, 7, 5, 5, 5, 2, 4, 2]}, "mean_frequency_cm-1": 272, "mean_frequency_by_element_cm-1": {"Ba": 93, "Dy": 144, "Mn": 233, "O": 367}, "debye_temperature_of_the_mean_frequency_K": 522, "widest_gap_cm-1": 0, "zero_point_energy_meV_per_atom": 50.6, "vibrational_free_energy_meV_per_atom": {"50 K": 50, "100 K": 48, "200 K": 35, "298 K": 13, "600 K": -92, "1000 K": -290}, "vibrational_entropy_J_per_K_mol_atoms": {"50 K": 2.2, "100 K": 7.3, "200 K": 17.2, "298 K": 25.1, "600 K": 40.9, "1000 K": 53.3}, "isochoric_heat_capacity_J_per_K_mol_atoms": {"50 K": 4.6, "100 K": 10.6, "200 K": 17.9, "298 K": 21.1, "600 K": 23.8, "1000 K": 24.5}, "isochoric_specific_heat_at_298_K_J_per_g_K": 0.318, "mean_on_site_force_constant_N_per_m": {"Ba": 86, "Dy": 240, "Mn": 205, "O": 143}, "rms_displacement_along_one_axis_at_298_K_Å": {"Ba": 0.091, "Dy": 0.062, "Mn": 0.07, "O": 0.087}, "rms_displacement_along_one_axis_at_0_K_Å": {"Ba": 0.038, "Dy": 0.029, "Mn": 0.04, "O": 0.059}, "rms_displacement_by_axis_at_298_K_Å": {"Ba": {"a": 0.088, "b": 0.086, "c": 0.099}, "Dy": {"a": 0.06, "b": 0.063, "c": 0.064}, "Mn": {"a": 0.073, "b": 0.07, "c": 0.066}, "O": {"a": 0.084, "b": 0.087, "c": 0.089}}}, "structure": {"cell": {"a": 12.4, "b": 5.75, "c": 7.126}, "sites": [["Ba", "4c", 0.1006, 0.25, 0.0819], ["Dy", "4c", 0.2066, 0.25, 0.6243], ["Dy", "4c", 0.4257, 0.25, 0.9012], ["Mn", "4c", 0.3479, 0.25, 0.3087], ["O", "4c", 0.3989, 0.25, 0.5786], ["O", "8d", 0.0649, 0.4991, 0.6639], ["O", "8d", 0.2243, -0.0007, 0.3624]], "relaxed_in": "r²SCAN+U (U = 1.7 eV on Mn)", "starting_structure": "a measured one from the Crystallography Open Database"}, "ground_state": {"method": "r²SCAN+U", "program": "our DFT code", "energy_above_hull_meV_per_atom": 0, "magnetic_order_without_4f_moments": "antiferromagnetic"}, "notes_on_the_results": {"notes": ["The zone's boundary is listed only where a wave doubles the cell. The softest mode there has 55% of its kinetic energy on Dy, 23% on Ba and 13% on O, and moves the atoms mostly along b.", "The spectrum has no gap wider than 6 cm⁻¹.", "The forces are those of its calculated antiferromagnetic order at 0 K.", "The remaining notes are on the crystal's structure and ground state.", "In rougher runs, whose k-points may differ, another magnetic order lies level with the one that is given, and has a gap in r²SCAN+U that is about 0.3 eV wider."]}, "run_times": {"this_property": ["Our DFT code, r²SCAN+U single point, 139 runs (spin-polarised): from 53 s (36 atoms, 64 k-points) to 8.2 min (72 atoms, 32 k-points) on 16 vCPUs, summing to 7.1 h.", "Our DFT code, PBEsol+U single point (36 atoms, 16 k-points, spin-polarised): 2.3 min on 4 vCPUs (Intel Xeon).", "Our DFT code, PBEsol+U single point (36 atoms, 80 k-points, spin-polarised): 98 s on 16 vCPUs (Intel Xeon).", "Our DFT code, PBEsol+U relaxation (36 atoms, 16 k-points, spin-polarised, 7 steps): 3.6 min on 16 vCPUs (Intel Xeon).", "Our DFT code, PBEsol+U single point with band energies, 2 runs (36 atoms, 80 k-points, spin-polarised): 3.5 min (bands at 27 k-points) and 4.6 min (bands at 58 k-points) on 16 vCPUs (Intel Xeon).", "Our DFT code, PBEsol+U DFPT permittivity and Born charges with their ground state (36 atoms, 36 k-points, 144-point k-mesh for the field's response in a reduced basis, spin-polarised): 19 min on 16 vCPUs (Intel Xeon).", "phonopy, phonon spectrum and thermal properties from given force constants (36 atoms): 7 s on 4 vCPUs (AMD EPYC).", "phonopy, phonon density of states from given force constants (36 atoms): 3 s on 4 vCPUs (AMD EPYC).", "phonopy, phonon dispersion from given force constants (36 atoms): 3 s on 4 vCPUs (AMD EPYC).", "Together these used 123 vCPU-hours."]}}